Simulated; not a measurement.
{"formula": "SrCa2BiN", "space_group": "P4/mmm", "property": "self-trapping of a carrier as a small polaron", "of": {"carrier": "hole"}, "method": {"name": "r²SCAN+rVV10 supercell at one k-point, searched from several distortions in PBEsol, with the carrier's self-interaction avoided by taking its energy from an orbital of the distorted, neutral cell and its forces from a run with a twentieth of it", "program": "VASP 6.6.1, with our DFT code for the permittivities", "known_error": "In 34 cases in oxides and halides, of which only three were free holes, it agreed with measurement on whether a carrier traps itself."}, "notes": ["A starting distortion around a single atom was calculated for N and Bi, and for no other element.", "The values leave out spin–orbit coupling.", "The remaining notes are on the crystal's structure and ground state.", "The ground state's two gaps alone don't show whether spin–orbit coupling has inverted the bands.", "Without spin–orbit coupling, the gap in r²SCAN+rVV10 of a compound of Pb, Bi or Po can be far wider than the real one, as it is in PbTe and Bi₂Te₃.", "With spin–orbit coupling a gap in r²SCAN+rVV10 is usually too narrow, unless the bands are inverted, so it needn't be nearer the real one than the gap without."], "values": {"trapping_energy_eV": 0.0}, "structure": {"cell": {"a": 4.905, "c": 5.155}, "sites": [["Sr", "1a", 0, 0, 0], ["Ca", "2e", 0, 0.5, 0.5], ["Bi", "1c", 0.5, 0.5, 0], ["N", "1b", 0, 0, 0.5]], "relaxed_in": "r²SCAN+rVV10", "starting_structure": "a calculated one from the Alexandria database"}, "ground_state": {"method": "r²SCAN+rVV10", "program": "our DFT code", "energy_above_hull_meV_per_atom": 20, "magnetic_order": "none"}, "notes_on_the_results": {"notes": ["The supercell has 50 atoms, and its images lie 11.1 Å apart. In that cell, at one mean-value k-point, away from Γ, VASP relaxed two starting distortions with PBEsol, in which none bound the hole, and then the likeliest of them with r²SCAN+rVV10. In r²SCAN+rVV10, at that k-point, the undistorted cell's highest filled orbital is 67% on N, 16% on Bi, 9% on Sr and 8% on Ca, counting only what lies within spheres about the atoms.", "No self-trapped hole was found. From the likeliest starting structure it spread too far to count as localised in both functionals, even when the forces that it exerts on the atoms were artificially increased. So the trapping energy is given as 0. A large polaron, wider than the cell, isn't ruled out."]}, "run_times": {"this_property": ["Our DFT code, r²SCAN single point, 2 runs (5 atoms): 6 s (5×5×5 k-mesh) and 8 s (320 k-points) on 4 vCPUs (AMD EPYC).", "Our DFT code, r²SCAN single point with band energies, 2 runs (5 atoms, 192 k-points): 6 s (bands at 3 k-points) and 10 s (bands at 113 k-points) on 4 vCPUs (AMD EPYC).", "Our DFT code, r²SCAN DFPT permittivity and Born charges with their ground state (5 atoms, 5×5×5 k-mesh): 3.0 min on 4 vCPUs (Intel Xeon).", "Our DFT code, r²SCAN DFPT Γ-point phonons with their ground state (5 atoms, 5×5×5 k-mesh): 9.0 min on 4 vCPUs (Intel Xeon).", "pydefect, finite-size charge corrections: 4 s on 4 vCPUs (AMD EPYC)."]}}